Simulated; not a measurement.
{"material": "amorphous AlSmO₃ on InGaAs₂", "family": "amorphous insulators on silicon, germanium and other cubic channels", "design": {"channel": "InGaAs2", "host": "Sm", "guest": "Al", "share": 0.5, "nitrogen": 0}, "what": "one periodic stack of amorphous AlSmO₃ and InGaAs₂(001), with two interfaces", "formula": "Al30Ga24In24Sm30As40O102", "method": "A stack is periodic, with two abrupt interfaces on InGaAs₂(001), and has no native oxide, interlayer, hydrogen or fixed charge. Both of the channel's faces end in Ga and In. The insulator has just enough extra anions to take the electrons of the faces' cut bonds. The channel is an unstrained, ordered cell of eight atoms, and not a random alloy. The insulator was melted and quenched between the faces by the learned potential PET-MAD, with every mass set to 25 u, under restraints that keep the channel whole, its back bonds free of anions, the anions apart and the film unpolarised. Then r²SCAN relaxed it for up to about eight steps at one k-point, with the channel's inner planes held, and lined up the two sides by the potentials at their atoms. The insulator's edges are medians over 6 cells of the glass alone, which PET-MAD quenched and r²SCAN relaxed. They are from PBE0 with 1/ε∞ of exact exchange, in one snapshot of PET-MAD's zero-point and 300 K vibrations. The channel's edges are HSE06's at r²SCAN's lattice, with the valence edge raised as spin–orbit coupling raises r²SCAN's. The code is our DFT code, but for the channel's lattice and spin–orbit shift and the glass's ε∞, which are VASP's.", "check_against_measurements": {"summary": "This method failed its check, against internal photoemission from one group on 12 channels and photoemission from seven groups on silicon. Between channels, a change in the insulator's conduction edge over the channel's valence edge was 0.68 eV off (root mean square), where 0.5 was allowed and predicting no change gives 0.70. A change of insulator was 0.69 eV off for electrons, against 0.64, and 0.87 for holes, against 0.92. Without silica, both were about twice as far off as predicting no change. Against internal photoemission, the conduction edges of insulators other than silica lay 0.5 eV too low on silicon, on average, and 0.5 eV too high on germanium. Barriers for holes were 0.7 eV too high on average, and Al₂O₃'s and HfO₂'s on silicon 0.9 to 2.3 eV too high. Nine of the alloy channels weren't compared, SiGe among them. The channel's gap, which the barrier for electrons subtracts, is unchecked, as are the density, the permittivity and the bonds.", "properties": {}}, "known_limit": "Where our DFT code holds a lanthanide's 4f shell in the core, it uses pslibrary's PAW files with an added f projector. That projector was set by agreement with VASP, so a repeat in VASP isn't wholly independent.", "caveats": ["The potential feels no long-range field, and it sets where the ions near the interface end up, and so the interface's dipole. Melting eight pairs again in r²SCAN moved their mean barriers by up to 0.7 eV, and the standard errors leave that out.", "A stack has a gap if r²SCAN gives it over 0.3 eV at its one k-point. The others are averaged in, and the mean is unsound if they are the majority.", "The learned potential treated Sm as Y. DFT has Sm with its 4f shell in the core, so the edges leave out any 4f levels.", "By our own rule, a cell is partly crystallised if its cations' strongest Bragg peak is over half a perfect crystal's. Glassy ones have 0.15 to 0.4 of it, and some lie between.", "The hybrid's gaps of these glasses can miss those of real films by about 2 eV either way. Silica's is 9.9 eV against a measured 8.9 (Afanas'ev and Stesmans, 2000)."], "against_photoemission": "This very pair wasn't compared. In the check's Al₂O₃ on InGaAs₂, the insulator's conduction edge over the channel's valence edge is 0.27 eV below one group's measured value, and the barrier for holes is 1.33 eV above what follows from that group's gap of the insulator. This design may miss by another amount.", "this_stack": {"electron_barrier_ev": 2.939, "hole_barrier_ev": 2.768, "r2scan_gap_at_one_k_point_ev": 1.513}, "mean_of_all_stacks": {"electron_barrier_ev": 2.776, "hole_barrier_ev": 2.931, "percent_with_a_gap": 100.0}, "partly_crystallised": false, "strongest_bragg_peak_of_the_cations": 0.236, "mean_atom_of_the_channel_faces": {"bonds_to_insulator_anions": 2.062, "bonds_to_insulator_cations": 0.125, "bonds_along_the_face": 0.0, "share_with_under_four_bonds": 0.062}, "largest_force_left_ev_angstrom": 0.508, "quench_ps": 13.8, "structure_from_learned_potential": {"lattice_angstrom": [[11.782, 0.0, 0.0], [0.0, 11.782, 0.0], [0.0, 0.0, 33.206]], "sites_fractional": [["Ga", 0.9976, 0.0019, 0.4478], ["In", 0.2992, 0.2978, 0.4415], ["Ga", 0.0172, 0.5295, 0.4464], ["In", 0.2207, 0.7215, 0.4316], ["Ga", 0.4957, 0.0098, 0.4436], ["In", 0.7214, 0.226, 0.4493], ["Ga", 0.5157, 0.5127, 0.4388], ["In", 0.747, 0.7518, 0.4425], ["As", 0.1182, 0.3813, 0.4045], ["As", 0.3841, 0.1327, 0.3985], ["As", 0.1135, 0.886, 0.399], ["As", 0.3916, 0.6306, 0.3959], ["As", 0.62, 0.3702, 0.3992], ["As", 0.885, 0.1328, 0.4041], ["As", 0.6125, 0.8809, 0.4002], ["As", 0.8877, 0.6302, 0.4], ["Ga", 0.0002, 0.2536, 0.3576], ["In", 0.2529, 0.0042, 0.3543], ["Ga", 1.0, 0.7534, 0.3546], ["In", 0.2484, 0.4989, 0.3546], ["Ga", 0.5044, 0.2517, 0.354], ["In", 0.7549, 0.0058, 0.3569], ["Ga", 0.5048, 0.7586, 0.3537], ["In", 0.7532, 0.4993, 0.3559], ["As", 0.1151, 0.125, 0.3104], ["As", 0.385, 0.375, 0.3104], ["As", 0.1151, 0.625, 0.3104], ["As", 0.385, 0.875, 0.3104], ["As", 0.6151, 0.125, 0.3104], ["As", 0.885, 0.375, 0.3104], ["As", 0.6151, 0.625, 0.3104], ["As", 0.885, 0.875, 0.3104], ["Ga", 0.0, 0.0, 0.2661], ["In", 0.25, 0.25, 0.2661], ["Ga", 0.0, 0.5, 0.2661], ["In", 0.25, 0.75, 0.2661], ["Ga", 0.5, 0.0, 0.2661], ["In", 0.75, 0.25, 0.2661], ["Ga", 0.5, 0.5, 0.2661], ["In", 0.75, 0.75, 0.2661], ["As", 0.1151, 0.375, 0.2218], ["As", 0.385, 0.125, 0.2218], ["As", 0.1151, 0.875, 0.2218], ["As", 0.385, 0.625, 0.2218], ["As", 0.6151, 0.375, 0.2218], ["As", 0.885, 0.125, 0.2218], ["As", 0.6151, 0.875, 0.2218], ["As", 0.885, 0.625, 0.2218], ["Ga", 0.0, 0.25, 0.1774], ["In", 0.25, 0.0, 0.1774], ["Ga", 0.0, 0.75, 0.1774], ["In", 0.25, 0.5, 0.1774], ["Ga", 0.5, 0.25, 0.1774], ["In", 0.75, 0.0, 0.1774], ["Ga", 0.5, 0.75, 0.1774], ["In", 0.75, 0.5, 0.1774], ["As", 0.1151, 0.125, 0.1331], ["As", 0.385, 0.375, 0.1331], ["As", 0.1151, 0.625, 0.1331], ["As", 0.385, 0.875, 0.1331], ["As", 0.6151, 0.125, 0.1331], ["As", 0.885, 0.375, 0.1331], ["As", 0.6151, 0.625, 0.1331], ["As", 0.885, 0.875, 0.1331], ["Ga", 0.0002, 0.0034, 0.0891], ["In", 0.244, 0.2551, 0.0863], ["Ga", 0.9978, 0.502, 0.0887], ["In", 0.2479, 0.752, 0.0892], ["Ga", 0.5009, 0.9982, 0.0911], ["In", 0.7505, 0.2563, 0.0864], ["Ga", 0.5018, 0.4974, 0.0895], ["In", 0.7499, 0.7523, 0.0878], ["As", 0.1089, 0.3842, 0.0402], ["As", 0.3845, 0.1153, 0.0469], ["As", 0.1156, 0.8776, 0.0437], ["As", 0.3859, 0.623, 0.0471], ["As", 0.6115, 0.3845, 0.0404], ["As", 0.8981, 0.1334, 0.0449], ["As", 0.6038, 0.8736, 0.0437], ["As", 0.8874, 0.6271, 0.0438], ["Ga", 0.0085, 0.2516, 0.9919], ["In", 0.2802, 0.965, 0.0012], ["Ga", 0.0198, 0.7374, 0.9996], ["In", 0.2453, 0.5201, 0.9989], ["Ga", 0.5087, 0.2271, 0.0039], ["In", 0.7364, 0.0195, 0.0105], ["Ga", 0.4859, 0.7432, 0.9985], ["In", 0.7145, 0.5517, 1.0], ["Al", 0.2623, 0.7117, 0.9446], ["Al", 0.6911, 0.5303, 0.7491], ["Sm", 0.1219, 0.6203, 0.851], ["Sm", 0.8016, 0.5542, 0.6181], ["Al", 0.2776, 0.0182, 0.7948], ["O", 0.6426, 0.1688, 0.5717], ["O", 0.4869, 0.9745, 0.7111], ["O", 0.7021, 0.7308, 0.8329], ["O", 0.3085, 0.5324, 0.7164], ["Al", 0.4832, 0.2181, 0.7748], ["O", 0.2031, 0.9114, 0.5366], ["O", 0.1391, 0.0199, 0.7676], ["O", 0.7525, 0.775, 0.5048], ["Sm", 0.9288, 0.1131, 0.5398], ["Al", 0.6331, 0.0282, 0.7162], ["O", 0.5566, 0.5519, 0.7263], ["O", 0.1755, 0.5607, 0.6265], ["O", 0.3191, 0.1762, 0.6381], ["Al", 0.8995, 0.412, 0.7025], ["Al", 0.5791, 0.0755, 0.8577], ["O", 0.1202, 0.27, 0.7955], ["O", 0.9522, 0.3004, 0.5462], ["Al", 0.2664, 0.6767, 0.7077], ["O", 0.7771, 0.6532, 0.7599], ["O", 0.6488, 0.9427, 0.8327], ["Sm", 0.3797, 0.1418, 0.6995], ["O", 0.2824, 0.0486, 0.9458], ["Sm", 0.0983, 0.5779, 0.5397], ["O", 0.6986, 0.8752, 0.7073], ["Al", 0.4974, 0.4243, 0.6296], ["O", 0.4068, 0.2639, 0.9616], ["Sm", 0.3056, 0.9402, 0.8941], ["Al", 0.8766, 0.8963, 0.9315], ["O", 0.4499, 0.5609, 0.6227], ["Sm", 0.6522, 0.3715, 0.8511], ["O", 0.5577, 0.1849, 0.729], ["O", 0.0624, 0.0794, 0.4896], ["O", 0.7578, 0.3137, 0.502], ["O", 0.8214, 0.0149, 0.9564], ["O", 0.8639, 0.9544, 0.8135], ["Sm", 0.5899, 0.72, 0.6957], ["Sm", 0.5222, 0.8081, 0.834], ["Sm", 0.1122, 0.8945, 0.7091], ["Al", 0.7853, 0.9397, 0.8624], ["O", 0.359, 0.8941, 0.7883], ["O", 0.6731, 0.492, 0.7991], ["Sm", 0.1412, 0.1565, 0.6425], ["O", 0.5204, 0.4996, 0.5457], ["Al", 0.085, 0.311, 0.5702], ["O", 0.5152, 0.7296, 0.5562], ["O", 0.1504, 0.6653, 0.9772], ["Sm", 0.2419, 0.0929, 0.5269], ["O", 0.7418, 0.1018, 0.6862], ["Sm", 0.1912, 0.4016, 0.7468], ["O", 0.0863, 0.9556, 0.6144], ["Al", 0.8428, 0.8932, 0.5103], ["O", 0.5396, 0.8068, 0.6412], ["Sm", 0.6379, 0.346, 0.5593], ["O", 0.3609, 0.1292, 0.7743], ["Al", 0.0846, 0.8794, 0.5673], ["O", 0.7541, 0.844, 0.9041], ["Sm", 0.6644, 0.6237, 0.5271], ["Al", 0.8867, 0.1391, 0.702], ["O", 0.5982, 0.6693, 0.9711], ["O", 0.5768, 0.1922, 0.8162], ["O", 0.1536, 0.7219, 0.7375], ["O", 0.4972, 0.667, 0.8812], ["Al", 0.4373, 0.6083, 0.5736], ["O", 0.9502, 0.7982, 0.9578], ["O", 0.9428, 0.5009, 0.6634], ["O", 0.3912, 0.7657, 0.7099], ["O", 0.5567, 0.7964, 0.7664], ["O", 0.4539, 0.3239, 0.5904], ["O", 0.0442, 0.434, 0.8715], ["O", 0.8975, 0.8879, 0.4606], ["Sm", 0.2073, 0.3632, 0.8524], ["Al", 0.4483, 0.2836, 0.9093], ["O", 0.9002, 0.2861, 0.9552], ["Sm", 0.9642, 0.3988, 0.8076], ["Sm", 0.7392, 0.8494, 0.7759], ["O", 0.6526, 0.4058, 0.6257], ["O", 0.301, 0.2533, 0.8962], ["Al", 0.4059, 0.5514, 0.8949], ["O", 0.9538, 0.4971, 0.4956], ["Al", 0.6083, 0.7901, 0.5948], ["O", 0.5901, 0.1181, 0.4678], ["O", 0.1271, 0.1659, 0.5712], ["O", 0.7016, 0.0301, 0.7616], ["O", 0.9984, 0.4469, 0.7412], ["O", 0.4103, 0.3514, 0.7594], ["O", 0.1035, 0.7353, 0.578], ["Sm", 0.3511, 0.8082, 0.5332], ["O", 0.7276, 0.3406, 0.9074], ["O", 0.8008, 0.5681, 0.9473], ["Sm", 0.5824, 0.0404, 0.5294], ["O", 0.9536, 0.911, 0.5457], ["O", 0.4783, 0.3722, 0.6791], ["O", 0.2146, 0.0069, 0.8433], ["O", 0.2242, 0.7669, 0.8975], ["O", 0.7129, 0.6879, 0.588], ["Al", 0.9492, 0.9881, 0.631], ["O", 0.6198, 0.6076, 0.4623], ["O", 0.4029, 0.4328, 0.4658], ["O", 0.0593, 0.7592, 0.814], ["O", 0.1289, 0.6233, 0.4708], ["Al", 0.2698, 0.1981, 0.9458], ["O", 0.8182, 0.3029, 0.8245], ["O", 0.1447, 0.2304, 0.9679], ["O", 0.8827, 0.0967, 0.6043], ["O", 0.4365, 0.942, 0.4907], ["O", 0.9935, 0.0518, 0.6789], ["Sm", 0.7879, 0.1309, 0.8031], ["O", 0.4097, 0.0841, 0.5651], ["Sm", 0.0421, 0.929, 0.8316], ["O", 0.314, 0.6101, 0.5412], ["O", 0.2129, 0.7627, 0.6654], ["O", 0.3587, 0.8136, 0.9693], ["Al", 0.4418, 0.457, 0.7216], ["O", 0.7574, 0.5339, 0.8693], ["O", 0.2569, 0.9972, 0.6864], ["Al", 0.2021, 0.7013, 0.6163], ["Al", 0.4399, 0.8678, 0.7461], ["Al", 0.0532, 0.4798, 0.6279], ["Al", 0.7676, 0.5999, 0.8202], ["Sm", 0.9871, 0.6604, 0.7592], ["Al", 0.0924, 0.1641, 0.7567], ["Sm", 0.6611, 0.2848, 0.6826], ["O", 0.7677, 0.4804, 0.5526], ["Sm", 0.3687, 0.8763, 0.6518], ["O", 0.9331, 0.8134, 0.7193], ["O", 0.0868, 0.3327, 0.6234], ["Sm", 0.8765, 0.4356, 0.9134], ["O", 0.169, 0.2269, 0.7151], ["O", 0.1723, 0.4098, 0.5461], ["O", 0.9198, 0.5768, 0.815], ["O", 0.6314, 0.9274, 0.5785], ["O", 0.4826, 0.4193, 0.8907], ["O", 0.3255, 0.7754, 0.5983], ["Sm", 0.7047, 0.0503, 0.6187], ["O", 0.9729, 0.5205, 0.5851], ["O", 0.4658, 0.9709, 0.8682], ["O", 0.939, 0.1538, 0.7527], ["O", 0.8723, 0.2763, 0.6834], ["O", 0.9371, 0.9431, 0.8855], ["Sm", 0.6834, 0.6712, 0.907], ["O", 0.1497, 0.4979, 0.8009], ["O", 0.841, 0.8946, 0.6408], ["O", 0.551, 0.1852, 0.8954], ["O", 0.5414, 0.1409, 0.6457], ["Sm", 0.3514, 0.4081, 0.5299], ["Al", 0.4414, 0.1761, 0.6059], ["Sm", 0.7421, 0.1759, 0.931], ["O", 0.7582, 0.6773, 0.6709], ["O", 0.2825, 0.5269, 0.8656], ["Al", 0.8196, 0.8103, 0.6831], ["O", 0.3366, 0.5791, 0.9435], ["O", 0.7774, 0.0273, 0.5162], ["O", 0.7554, 0.4286, 0.7183], ["Al", 0.8678, 0.4032, 0.5228], ["O", 0.3078, 0.2457, 0.5003], ["O", 0.6317, 0.1499, 0.9843], ["O", 0.74, 0.0878, 0.8708]]}, "structure_after_r2scan": {"lattice_angstrom": [[11.782, 0.0, 0.0], [0.0, 11.782, 0.0], [0.0, 0.0, 33.206]], "sites_fractional": [["Ga", 0.9936, 0.9912, 0.4489], ["In", 0.2962, 0.2828, 0.4421], ["Ga", 0.0098, 0.5171, 0.4425], ["In", 0.2212, 0.7136, 0.4289], ["Ga", 0.4884, 0.0096, 0.4367], ["In", 0.7315, 0.1924, 0.4525], ["Ga", 0.5141, 0.4945, 0.4353], ["In", 0.7332, 0.7386, 0.4378], ["As", 0.1161, 0.37, 0.4042], ["As", 0.3784, 0.1325, 0.3939], ["As", 0.1119, 0.8798, 0.3991], ["As", 0.3924, 0.6238, 0.3949], ["As", 0.6287, 0.3519, 0.4011], ["As", 0.8901, 0.1235, 0.4023], ["As", 0.6085, 0.8775, 0.3968], ["As", 0.8832, 0.6241, 0.3978], ["Ga", 0.9987, 0.2505, 0.3564], ["In", 0.247, 0.998, 0.3535], ["Ga", 0.9972, 0.7504, 0.3545], ["In", 0.2443, 0.4938, 0.355], ["Ga", 0.5065, 0.2528, 0.3537], ["In", 0.7536, 0.0028, 0.356], ["Ga", 0.501, 0.754, 0.3523], ["In", 0.7467, 0.4917, 0.3561], ["As", 0.1151, 0.125, 0.3104], ["As", 0.385, 0.375, 0.3104], ["As", 0.1151, 0.625, 0.3104], ["As", 0.385, 0.875, 0.3104], ["As", 0.6151, 0.125, 0.3104], ["As", 0.885, 0.375, 0.3104], ["As", 0.6151, 0.625, 0.3104], ["As", 0.885, 0.875, 0.3104], ["Ga", 0.0, 0.0, 0.2661], ["In", 0.25, 0.25, 0.2661], ["Ga", 0.0, 0.5, 0.2661], ["In", 0.25, 0.75, 0.2661], ["Ga", 0.5, 0.0, 0.2661], ["In", 0.75, 0.25, 0.2661], ["Ga", 0.5, 0.5, 0.2661], ["In", 0.75, 0.75, 0.2661], ["As", 0.1151, 0.375, 0.2218], ["As", 0.385, 0.125, 0.2218], ["As", 0.1151, 0.875, 0.2218], ["As", 0.385, 0.625, 0.2218], ["As", 0.6151, 0.375, 0.2218], ["As", 0.885, 0.125, 0.2218], ["As", 0.6151, 0.875, 0.2218], ["As", 0.885, 0.625, 0.2218], ["Ga", 0.0, 0.25, 0.1774], ["In", 0.25, 0.0, 0.1774], ["Ga", 0.0, 0.75, 0.1774], ["In", 0.25, 0.5, 0.1774], ["Ga", 0.5, 0.25, 0.1774], ["In", 0.75, 0.0, 0.1774], ["Ga", 0.5, 0.75, 0.1774], ["In", 0.75, 0.5, 0.1774], ["As", 0.1151, 0.125, 0.1331], ["As", 0.385, 0.375, 0.1331], ["As", 0.1151, 0.625, 0.1331], ["As", 0.385, 0.875, 0.1331], ["As", 0.6151, 0.125, 0.1331], ["As", 0.885, 0.375, 0.1331], ["As", 0.6151, 0.625, 0.1331], ["As", 0.885, 0.875, 0.1331], ["Ga", 0.0006, 0.0017, 0.0896], ["In", 0.2429, 0.255, 0.0869], ["Ga", 0.9975, 0.5022, 0.0887], ["In", 0.247, 0.751, 0.0894], ["Ga", 0.502, 0.9962, 0.0915], ["In", 0.7508, 0.2553, 0.0866], ["Ga", 0.5032, 0.4954, 0.0898], ["In", 0.7503, 0.7507, 0.088], ["As", 0.1044, 0.3796, 0.0409], ["As", 0.3808, 0.1113, 0.049], ["As", 0.1098, 0.8721, 0.0441], ["As", 0.3819, 0.6166, 0.0484], ["As", 0.6102, 0.3797, 0.0407], ["As", 0.8954, 0.1287, 0.0455], ["As", 0.5988, 0.8662, 0.0445], ["As", 0.8838, 0.6236, 0.0434], ["Ga", 0.0034, 0.2426, 0.9925], ["In", 0.2806, 0.9547, 0.0048], ["Ga", 0.0162, 0.7308, 0.9988], ["In", 0.2427, 0.5125, 0.0], ["Ga", 0.5071, 0.2194, 0.0059], ["In", 0.7344, 0.0096, 0.0125], ["Ga", 0.4794, 0.7339, 0.9993], ["In", 0.7111, 0.5461, 0.9997], ["Al", 0.2563, 0.704, 0.9455], ["Al", 0.688, 0.512, 0.7454], ["Sm", 0.1073, 0.6114, 0.8521], ["Sm", 0.8033, 0.5405, 0.6175], ["Al", 0.2728, 0.0101, 0.7932], ["O", 0.5914, 0.1406, 0.5723], ["O", 0.4747, 0.9648, 0.7076], ["O", 0.6846, 0.7088, 0.8288], ["O", 0.3121, 0.5184, 0.7128], ["Al", 0.4811, 0.2051, 0.7745], ["O", 0.178, 0.8933, 0.5285], ["O", 0.1312, 0.0174, 0.7689], ["O", 0.7231, 0.7792, 0.4986], ["Sm", 0.9076, 0.119, 0.5394], ["Al", 0.6215, 0.0185, 0.7152], ["O", 0.5569, 0.5318, 0.7206], ["O", 0.178, 0.596, 0.647], ["O", 0.3251, 0.1246, 0.6309], ["Al", 0.9016, 0.3983, 0.7008], ["Al", 0.5715, 0.0605, 0.8565], ["O", 0.1137, 0.2589, 0.7958], ["O", 0.9486, 0.3066, 0.5551], ["Al", 0.2534, 0.6499, 0.6947], ["O", 0.7719, 0.6311, 0.7585], ["O", 0.6419, 0.9225, 0.8323], ["Sm", 0.3771, 0.1475, 0.6986], ["O", 0.2793, 0.0415, 0.951], ["Sm", 0.0967, 0.5822, 0.5338], ["O", 0.6886, 0.8729, 0.6989], ["Al", 0.4849, 0.4054, 0.626], ["O", 0.4051, 0.2551, 0.9638], ["Sm", 0.3003, 0.936, 0.8964], ["Al", 0.8724, 0.8828, 0.9307], ["O", 0.4348, 0.5424, 0.6204], ["Sm", 0.6373, 0.3552, 0.8522], ["O", 0.558, 0.173, 0.7291], ["O", 0.049, 0.075, 0.4917], ["O", 0.7781, 0.2739, 0.5065], ["O", 0.8169, 0.995, 0.9586], ["O", 0.8553, 0.9415, 0.8126], ["Sm", 0.5729, 0.7121, 0.6887], ["Sm", 0.5047, 0.7914, 0.8289], ["Sm", 0.1046, 0.8879, 0.7112], ["Al", 0.7778, 0.9271, 0.8615], ["O", 0.3392, 0.8807, 0.7811], ["O", 0.6759, 0.4654, 0.795], ["Sm", 0.1411, 0.1546, 0.6442], ["O", 0.5243, 0.475, 0.5414], ["Al", 0.0819, 0.3325, 0.577], ["O", 0.5053, 0.7175, 0.5555], ["O", 0.1481, 0.6575, 0.9795], ["Sm", 0.2192, 0.0868, 0.5309], ["O", 0.7417, 0.0925, 0.6885], ["Sm", 0.1885, 0.3984, 0.7463], ["O", 0.0674, 0.9784, 0.5989], ["Al", 0.8222, 0.8902, 0.5043], ["O", 0.5429, 0.8259, 0.6327], ["Sm", 0.6328, 0.325, 0.5571], ["O", 0.3583, 0.1201, 0.7746], ["Al", 0.0592, 0.8735, 0.5603], ["O", 0.7517, 0.8304, 0.9026], ["Sm", 0.6534, 0.6066, 0.5237], ["Al", 0.8865, 0.1306, 0.6988], ["O", 0.5905, 0.6595, 0.9723], ["O", 0.5727, 0.1771, 0.8155], ["O", 0.1424, 0.6956, 0.7249], ["O", 0.4815, 0.6539, 0.8802], ["Al", 0.4016, 0.6276, 0.5797], ["O", 0.9557, 0.7854, 0.9543], ["O", 0.9469, 0.5048, 0.6678], ["O", 0.3679, 0.7562, 0.699], ["O", 0.5389, 0.7796, 0.7573], ["O", 0.4414, 0.3003, 0.5893], ["O", 0.0383, 0.4185, 0.8717], ["O", 0.8916, 0.8769, 0.4574], ["Sm", 0.2037, 0.3453, 0.8535], ["Al", 0.4416, 0.2693, 0.9111], ["O", 0.8959, 0.2716, 0.9553], ["Sm", 0.953, 0.3828, 0.8085], ["Sm", 0.7345, 0.8303, 0.773], ["O", 0.6416, 0.3916, 0.6227], ["O", 0.2962, 0.2331, 0.8993], ["Al", 0.393, 0.5396, 0.8954], ["O", 0.9487, 0.4826, 0.4925], ["Al", 0.6086, 0.7786, 0.5884], ["O", 0.5776, 0.1163, 0.464], ["O", 0.1328, 0.1909, 0.5754], ["O", 0.6801, 0.0084, 0.7616], ["O", 0.9923, 0.4296, 0.7413], ["O", 0.4117, 0.3369, 0.7566], ["O", 0.0867, 0.7353, 0.578], ["Sm", 0.3496, 0.8263, 0.5304], ["O", 0.7063, 0.3366, 0.9132], ["O", 0.7961, 0.5639, 0.9471], ["Sm", 0.5751, 0.0127, 0.523], ["O", 0.9261, 0.8995, 0.5414], ["O", 0.4639, 0.35, 0.6753], ["O", 0.2146, 0.0015, 0.8423], ["O", 0.2153, 0.7595, 0.8988], ["O", 0.7069, 0.6709, 0.5866], ["Al", 0.9407, 0.9854, 0.6263], ["O", 0.6202, 0.5927, 0.4561], ["O", 0.3981, 0.42, 0.4626], ["O", 0.0587, 0.7503, 0.8083], ["O", 0.121, 0.6133, 0.4643], ["Al", 0.2672, 0.1895, 0.9498], ["O", 0.8131, 0.2826, 0.8331], ["O", 0.1416, 0.2274, 0.9701], ["O", 0.849, 0.0842, 0.6037], ["O", 0.4298, 0.9331, 0.4817], ["O", 0.9885, 0.0423, 0.6743], ["Sm", 0.7775, 0.1173, 0.8008], ["O", 0.3974, 0.0078, 0.5669], ["Sm", 0.0394, 0.9208, 0.8308], ["O", 0.3031, 0.6064, 0.5395], ["O", 0.1821, 0.8209, 0.6551], ["O", 0.3532, 0.8057, 0.9706], ["Al", 0.4399, 0.4404, 0.7179], ["O", 0.7449, 0.5186, 0.8672], ["O", 0.244, 0.0086, 0.6903], ["Al", 0.1821, 0.7227, 0.6173], ["Al", 0.4185, 0.8521, 0.7384], ["Al", 0.0659, 0.4957, 0.636], ["Al", 0.7586, 0.5814, 0.8175], ["Sm", 0.9803, 0.6413, 0.756], ["Al", 0.0873, 0.1587, 0.7564], ["Sm", 0.6604, 0.271, 0.6793], ["O", 0.7693, 0.4668, 0.5501], ["Sm", 0.3552, 0.9102, 0.6435], ["O", 0.9134, 0.8062, 0.7223], ["O", 0.1091, 0.3532, 0.63], ["Sm", 0.8687, 0.4237, 0.913], ["O", 0.1624, 0.2227, 0.7148], ["O", 0.1684, 0.4146, 0.546], ["O", 0.9129, 0.5678, 0.8169], ["O", 0.6601, 0.9026, 0.5677], ["O", 0.4658, 0.4057, 0.8914], ["O", 0.3221, 0.7506, 0.5995], ["Sm", 0.6845, 0.0024, 0.6238], ["O", 0.9953, 0.5199, 0.5899], ["O", 0.457, 0.9606, 0.8643], ["O", 0.9342, 0.1463, 0.7499], ["O", 0.8816, 0.2663, 0.6779], ["O", 0.9285, 0.9378, 0.8852], ["Sm", 0.6699, 0.6598, 0.9054], ["O", 0.1406, 0.4914, 0.8007], ["O", 0.8522, 0.8752, 0.6389], ["O", 0.5417, 0.1721, 0.8943], ["O", 0.5381, 0.1194, 0.6471], ["Sm", 0.3513, 0.4018, 0.5297], ["Al", 0.4541, 0.1433, 0.6006], ["Sm", 0.737, 0.1622, 0.9314], ["O", 0.7525, 0.6672, 0.6695], ["O", 0.271, 0.5165, 0.8664], ["Al", 0.8148, 0.7997, 0.6816], ["O", 0.33, 0.571, 0.9444], ["O", 0.7676, 0.0325, 0.504], ["O", 0.7572, 0.4124, 0.715], ["Al", 0.8695, 0.3895, 0.5222], ["O", 0.3085, 0.2281, 0.5008], ["O", 0.6263, 0.1371, 0.9866], ["O", 0.7277, 0.0717, 0.87]]}, "definitions": "The barrier for holes is the channel's valence edge less the insulator's, and that for electrons is the insulator's conduction edge less the channel's. By our own rule, the glass's valence edge passes over one filled level for every 20 anions, which in oxides usually puts it 0.2 to 0.7 eV under the highest, and with nitrogen can put it further. Its conduction edge passes over up to as many empty levels that are spread over fewer than ten atoms.", "run_times": ["r²SCAN and HSE06 on the channel's crystal in our DFT code (8 atoms): 279 s on 16 vCPUs (AMD EPYC).", "melt, quench and vibrations of the glass with PET-MAD, 6 runs (105 atoms): 2,243 to 2,611 s each on 4 vCPUs (AMD EPYC).", "r²SCAN relaxation of the glass in our DFT code, 6 runs (105 atoms): 200 to 678 s each on 16 vCPUs (AMD EPYC, Intel Xeon).", "levels of the glass in our DFT code, once with HSE06 and twice with dielectric-dependent PBE0, 6 runs (105 atoms): 163 to 250 s each on 16 vCPUs (AMD EPYC).", "melt and quench of the insulator on the channel with PET-MAD, 10 runs (250 atoms): 831 to 1,536 s each on 16 vCPUs (AMD EPYC, Intel Xeon).", "r²SCAN relaxation of the stack in our DFT code, 10 runs (250 atoms): 314 to 713 s each on 16 vCPUs (AMD EPYC, Intel Xeon)."]}